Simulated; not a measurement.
{"formula": "Cs4Fe3F10", "space_group": "Cmce", "property": "magnetic ordering temperature, exchange couplings and magnons", "method": {"name": "r²SCAN+U (U = 2.5 eV on Fe) fit to collinear orders' energies, with a classical Monte Carlo", "program": "The DFT code and UppASD 6.0.2", "known_error": "On oxides and fluorides with a U it was mostly too low, and came within a quarter of the measured ordering temperature for 7 of 9 in our first test but only 1 of 11 in a second, where it gave 0.1 to 2 times the measured one, and it was far too high for a ferromagnetic iodide."}, "notes": ["These values belong to the calculated collinear order, which may well not be the real one, and another order would have others.", "The couplings are from the energies of collinear orders, with the relaxed crystal held. 13 runs were made, in cells of up to 68 atoms. The k-meshes have 8 to 16 points.", "The Curie–Weiss temperature is much rougher than an ordering temperature, and can have the wrong sign where couplings compete.", "A coupling's neighbours are the number of such pairs that an atom of its first site has, on average.", "With the same couplings, quantum spins S would have mean-field and Curie–Weiss temperatures (S + 1)/S times as large as these classical ones.", "With a U the couplings and magnons may still be too strong. Classical spins order too low, which can hide that in the temperature.", "An element's sites are numbered as they come in the structure.", "The remaining notes are on the crystal's structure and ground state.", "In our tests on five chlorides and bromides, the gap in r²SCAN with a U was up to 1.5 eV too narrow. We have tested no fluoride, whose gap may be several eV too narrow.", "r²SCAN+U can choose the wrong magnetic order, or give one to a crystal that really has none."], "caution": "Some of these results are doubtful; see the notes after them.", "structure": {"cell": {"a": 6.27, "b": 14.471, "c": 14.219}, "sites": [["Cs", "8f", 0, 0.0385, 0.3613], ["Cs", "8f", 0, 0.2446, 0.1053], ["Fe", "4a", 0, 0, 0], ["Fe", "8f", 0, 0.1252, 0.8468], ["F", "8e", 0.25, 0.3787, 0.25], ["F", "8f", 0, 0.019, 0.1486], ["F", "8f", 0, 0.2423, 0.366], ["F", "16g", 0.2167, 0.101, 0.9657]], "relaxed_in": "r²SCAN+U (U = 2.5 eV on Fe)", "starting_structure": "a measured one from the Crystallography Open Database"}, "values": {"neel_temperature_K": 13, "mean_field_temperature_K": 54, "curie_weiss_temperature_K": -19, "model_keeps_the_order": true, "magnon_bandwidth_meV": 8.5, "fastest_magnon_speed_km_per_s": 1.4, "mean_spins_with_what_they_induce_μB": {"Fe1": 4.0, "Fe2": 4.0}, "chief_couplings": [{"pair": "Fe1–Fe2", "distance_Å": 2.83, "neighbours": 2, "spins": "parallel", "J_meV": 2.78}, {"pair": "Fe1–Fe2", "distance_Å": 6.12, "neighbours": 4, "spins": "opposed", "J_meV": 0.03}, {"pair": "Fe2–Fe2", "distance_Å": 4.17, "neighbours": 2, "spins": "opposed", "J_meV": -6.48}, {"pair": "Fe2–Fe2", "distance_Å": 5.67, "neighbours": 1, "spins": "parallel", "J_meV": -0.03}, {"pair": "Fe2–Fe2", "distance_Å": 6.27, "neighbours": 2, "spins": "parallel", "J_meV": -0.03}]}, "measured": ["Measured: Néel temperature 22 K (approximate)."], "ground_state": {"method": "r²SCAN+U", "program": "dft", "energy_above_hull_meV_per_atom": 8, "magnetic_order": "antiferromagnetic"}, "notes_on_the_results": {"notes": ["They are fitted to E = −Σ J e·e over pairs of unit vectors, so a positive J favours parallel spins. There are 7 couplings, out to 6.5 Å, which take in those of longer bonds. Of the couplings, 2 are too small to tell from none, and taken as none. The fit misses the energies by 0.00 meV per spin, where those energies span 12 meV per spin.", "All of one atom's couplings add up to: Fe1 +5.46, Fe2 +15.6 meV. In such a sum each counts as positive where it favours this order. In the model, parallel spins lie 8.6 meV per spin above this order, with the structure held.", "In the model this order is stable against every small turn, so no spiral, canting or other order lies lower.", "In one direction its order has next to no stiffness, since its layers or chains are hardly coupled or since couplings cancel, and a lone layer or chain of such spins never quite orders. So the Monte Carlo's figure is only an estimate: the temperature at which the order spreads across the finite sample that was simulated, or across one of its layers. Whether and where the real crystal orders would depend on its anisotropy and on quantum fluctuations, which are left out.", "The magnons are from linear spin-wave theory without anisotropy. The long waves' speed in the slowest direction couldn't be settled."]}, "run_times": {"this_property": ["r²SCAN+U single point, 10 runs (spin-polarised): from 16 s (34 atoms, 16 k-points) to 1.9 min (68 atoms, 12 k-points) on 16 vCPUs (AMD EPYC), summing to 7.9 min.", "r²SCAN+U single point, 3 runs (34 atoms, 16 k-points, spin-polarised): 56 to 95 s each on 4 vCPUs (AMD EPYC), summing to 3.6 min.", "UppASD, classical Heisenberg Monte Carlo temperature scan with the model's ground state and spin waves (6 spins and 22 couplings per cell, supercells of some thousands of spins): 27 s on 16 vCPUs (AMD EPYC).", "Together these used 2.5 vCPU-hours."]}}